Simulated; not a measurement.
{"formula": "CeMg2Ni9", "space_group": "R-3m", "property": "magnetic moments under pressure", "method": {"name": "r²SCAN, from cells of slightly less and more volume with the shape and atoms relaxed, at 0 K", "program": "dft", "known_error": "In our tests of r²SCAN on three strongly magnetic metals, the net moment's fall with pressure was within 12% of the measured one in two of them, but three times too small in YFe₂, and in 29 crystals whose d ln m/d ln V was 1 or more, another meta-GGA found no magnetic order in half, and typically differed by a factor of two in the rest."}, "notes": ["The remaining notes are on the crystal's structure and ground state.", "r²SCAN leaves the 4f electron of trivalent Ce at the Fermi level, which can make an insulator a metal. A partly filled 4f shell has several states in r²SCAN, and a calculation can end in one that is up to 0.1 eV per atom above the lowest."], "caution": "The crystal's structure or ground state is in some doubt; see the notes after the results.", "structure": {"cell": {"a": 4.812, "c": 23.494}, "sites": [["Ce", "3a", 0, 0, 0], ["Mg", "6c", 0, 0, 0.1447], ["Ni", "3b", 0, 0, 0.5], ["Ni", "6c", 0, 0, 0.3341], ["Ni", "18h", 0.1651, 0.8349, 0.2486]], "relaxed_in": "r²SCAN", "starting_structure": "a calculated one from the Materials Project"}, "values": {"log_moment_slope_with_log_volume": 2.25, "hydrostatic_bulk_modulus_GPa": 148}, "ground_state": {"method": "r²SCAN", "program": "dft", "energy_above_hull_meV_per_atom": 0, "magnetic_order": "ferrimagnetic"}, "notes_on_the_results": {"notes": ["With 2% less and more volume (steps of 0.02 in ln V), and the shape and atoms relaxed, in the same magnetic order, the pressure changes by +3.10 and −2.82 GPa, which is a bulk modulus of 148 GPa. Each 1% of volume changes a by 0.35% and c by 0.31%.", "The integral of the spin density's size, which is 0.38 μB per atom, changes by −4.44% when squeezed and by +4.56% when stretched, so d ln m/d ln V is 2.25. The net moment changes by −0.046 and +0.049 μB per formula unit.", "The remaining notes are on the crystal's structure and ground state.", "DFT often gives a metal weak moments that the real one lacks, so this one's may not be real."]}, "run_times": {"this_property": ["r²SCAN relaxation in a fixed cell, 5 runs (12 atoms, 500 k-points, spin-polarised): from 41 s (1 step) to 92 s (3 steps) on 16 vCPUs, summing to 5.2 min."]}}